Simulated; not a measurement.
{"material": "amorphous Al₇₉Si₁₆Ti₅ oxide", "nominal_atomic_percent": {"Al": 30.33, "O": 61.61, "Si": 6.14, "Ti": 1.92}, "how_its_cells_were_made": "The learned potential PET-MAD-S 1.6 cooled 6 melts of about 99 atoms (starting temperature 3000 to 3600 K) at 66 to 79 K/ps, with its pressure corrected to DFT's, to 45% of their starting temperature, and then to 300 K in a few ps. VASP, in r²SCAN+rVV10 without spin, then relaxed each glass's atoms and volume at 0 K. Springs kept the hot anions from pairing. So fast a quench leaves more disorder than a real glass has, and the composition may really crystallise or unmix.", "cell": "Number 4 of 6. One cell's values scatter about the glass's.", "atoms_in_the_cell": {"Al": 30, "O": 61, "Si": 6, "Ti": 2}, "structure": {"method": "A learned potential's quench, last relaxed in r²SCAN+rVV10 by our DFT code.", "cubic_cell_side_angstrom": 10.204, "positions_angstrom": {"Al": [[3.37, 5.53, 7.23], [9.03, 9.55, 1.02], [9.47, 1.32, 3.57], [4.54, 2.1, 0.93], [7.08, 2.92, 4.81], [1.27, 8.41, 0.33], [6.75, 2.75, 7.97], [10.11, 8.81, 6.4], [5.98, 5.75, 8.86], [6.93, 9.99, 5.47], [4.24, 8.0, 9.39], [6.5, 9.87, 0.52], [4.2, 2.6, 6.0], [5.17, 6.38, 1.77], [8.46, 6.81, 1.48], [8.62, 4.82, 6.21], [8.66, 4.65, 9.4], [7.31, 2.33, 0.68], [9.44, 4.38, 3.48], [7.14, 6.04, 3.89], [5.34, 1.38, 3.2], [8.33, 7.69, 8.69], [2.08, 8.17, 4.01], [0.09, 3.89, 1.15], [4.76, 0.76, 8.63], [3.83, 9.27, 1.85], [5.12, 8.28, 4.36], [2.42, 1.1, 3.77], [6.24, 6.82, 6.36], [2.48, 4.08, 10.16]], "O": [[9.74, 0.35, 6.97], [1.66, 1.35, 8.21], [9.35, 9.86, 2.86], [2.97, 1.43, 5.45], [0.98, 3.05, 6.35], [7.73, 6.18, 5.66], [7.45, 3.46, 6.43], [8.46, 9.49, 9.01], [3.53, 7.56, 7.77], [6.8, 7.13, 8.07], [5.98, 1.61, 9.77], [2.09, 6.8, 3.03], [1.23, 7.38, 9.17], [3.61, 1.8, 2.68], [9.56, 5.37, 2.09], [8.42, 7.34, 3.33], [2.53, 9.62, 3.05], [9.92, 2.83, 2.74], [7.96, 0.74, 0.99], [5.71, 10.07, 4.13], [1.67, 5.84, 6.48], [5.99, 8.53, 5.94], [6.84, 6.03, 2.09], [0.29, 4.8, 9.77], [4.08, 3.55, 0.15], [4.74, 7.96, 2.59], [5.59, 6.55, 4.58], [7.53, 8.5, 1.02], [3.05, 8.48, 0.47], [6.08, 2.49, 1.98], [9.6, 7.55, 7.46], [5.15, 0.21, 1.62], [1.81, 4.65, 1.5], [4.12, 5.23, 2.49], [5.01, 6.56, 10.14], [8.39, 6.37, 9.91], [0.85, 10.18, 0.22], [3.44, 8.3, 5.19], [0.44, 8.25, 4.64], [3.98, 10.06, 7.35], [5.37, 9.35, 9.42], [10.04, 4.73, 5.1], [7.09, 0.56, 7.04], [5.05, 2.27, 7.52], [7.73, 4.3, 3.94], [2.53, 5.07, 8.7], [6.88, 4.25, 8.99], [5.13, 5.6, 7.27], [3.4, 1.0, 10.0], [5.4, 2.49, 4.69], [0.77, 1.03, 4.45], [7.94, 1.45, 4.43], [10.0, 8.04, 1.17], [8.61, 3.49, 0.55], [2.0, 4.35, 4.01], [1.63, 9.28, 6.65], [9.29, 4.97, 7.77], [3.24, 4.08, 6.14], [8.52, 9.14, 5.26], [8.31, 2.02, 8.62], [1.34, 2.61, 0.28]], "Si": [[8.44, 0.56, 7.95], [9.21, 8.6, 3.9], [1.54, 4.42, 5.58], [3.18, 8.84, 6.77], [2.57, 5.28, 2.79], [1.77, 1.2, 9.81]], "Ti": [[0.74, 5.92, 8.34], [1.26, 1.31, 6.47]]}}, "density": {"method": "The volume that VASP's r²SCAN+rVV10 gave after the learned potential's quench.", "known_error": "It was 4% from the measured density (root mean square) in 45 oxide glasses and dense films.", "g_per_cm3": 3.2}, "thermal_conductivity": {"method": "Calculated by the harmonic theory of Allen and Feldman, in r²SCAN+rVV10 without spin, by our plane-wave PAW DFT code. That relaxed the cell's atoms again at its volume, to 0.003 eV/Å, and found its force constants by perturbation theory, at 500 eV and Γ. They were interpolated to 4×4×4 wavevectors, with the long-ranged forces of the Born charges. A mode's diffusivity sums its couplings to the others by the heat flux, and we gave that sum's delta function a Gaussian's standard deviation of 1.6 meV, which is four spacings of the lower half of the modes. The modes have Bose–Einstein statistics, and the structure is frozen at every temperature. Anharmonicity, the long free paths of sound waves, any electrons' heat and a film's interfaces are left out.", "known_error": "It usually reads low, and it failed its check on films. For about 55 bulk oxide glasses at room temperature, it gave a median 0.8 of the measured value, and 0.65 to 1.1 for eight in ten. About a quarter of those were measured as diffusivities, which we multiplied by our own heat capacities. For 19 oxide and nitride films the median was 0.8 too, but that range was 0.5 to 1.6, and it predicted the changes between one laboratory's films no better than assuming none. In–Zn and In–Ga–Zn oxides read 0.45 to 0.75, and no oxide of Hf or Zr could be checked. Other temperatures are nearly unchecked, and the cold values can be much lower still, as Si₃N₄'s was at 100 K.", "at_300_k_w_per_m_k": 1.43, "along_x_y_and_z_at_300_k_w_per_m_k": [1.43, 1.26, 1.61], "by_temperature_w_per_m_k": {"100 K": 0.548, "150 K": 0.868, "200 K": 1.11, "250 K": 1.3, "300 K": 1.43, "400 K": 1.61, "500 K": 1.71, "600 K": 1.77}}, "dielectric_response": {"method": "Perturbation theory in r²SCAN+rVV10 by our DFT code, on a shifted 2×2×2 mesh, with the ions' part from the harmonic modes at Γ. One soft mode can dominate that part in a cell.", "known_error": "These weren't themselves checked against measurements. In 356 oxide cells both constants were a median 2% above those of a method in VASP, whose static constant erred by about 25% against measured oxides. That one was 1.6 to 1.8 times too high for five of nine films with much La or Zr, and only 0.4 to 0.6 of the four highest measured constants, those of Nb₂O₅, SrTa₂O₆, LaLuO₃ and a bismuth borate.", "electronic_dielectric_constant": 2.93, "static_dielectric_constant": 8.44, "mean_born_charges_e": {"Al": 2.83, "O": -1.86, "Si": 3.37, "Ti": 4.21}}, "run_times": ["r²SCAN+rVV10 relaxation, perturbation theory with a field and Allen–Feldman sums in our DFT code (99 atoms): 329 s on 16 vCPUs (AMD EPYC)."]}